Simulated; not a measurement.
{"formula": "GeSi", "space_group": "F-43m", "property": "point defect", "of": {"defect": "Cu on Si's site"}, "method": {"name": "DD-RSH-CAM supercell at one k-point, with the atoms relaxed from where r²SCAN left them after a search in PBEsol, and corrected for its size, with r²SCAN's changes of energy in a larger supercell of 128 atoms", "program": "VASP 6.6.1, with our DFT code for the band gap and the permittivities, our DFT code for the step to the valence-band top, and pydefect 0.10.1 for the correction", "known_error": "Only four levels of V to Ni in semiconductors were checked, which were 0.5 eV from measured ones on average and up to 1.2; those tests had no larger supercell and no relaxation in the hybrid. This method failed a later check on 3d metals on a host atom's site, though it would have passed without the cases in Ge. It missed 4 of 13 measured levels, and we allowed at most a fifth. With each missed one put at a band edge, it was off by 27% of the gap on average, and a guess of mid-gap by 28%. That leaves out 32 more, which it hadn't settled or hadn't been run for. Of the 8 in hosts other than Ge it missed 1, and was off by 19%, against that guess's 23%. Any check of this hybrid's levels against measurement, here or in the notes, used r²SCAN's step from the supercell's highest filled level to the valence-band top. None was repeated with the hybrid's own step, which is used here. That step is calculated in our DFT code, and is taken to be the same in VASP."}, "notes": ["Each charge's spin was chosen at a k-point that splits degenerate levels, and in PBEsol unless another came close there, so a higher one may be the true one. Only the nearest neighbours are listed, so longer bonds may be left out."], "caution": "Some of these results are doubtful; see the notes after them.", "values": {"host_band_gap_eV": 1.01, "stable_charges": null, "transition_levels": [{"charges": "+1/0", "above_valence_band_eV": null, "below_conduction_band_eV": null}, {"charges": "0/-1", "above_valence_band_eV": 0.41, "below_conduction_band_eV": 0.59}, {"charges": "-1/-2", "above_valence_band_eV": 0.82, "below_conduction_band_eV": 0.19}], "capture_of_a_carrier": {"charge_before": 0, "captures": "electron", "zero_phonon_line_eV": 0.59, "relaxation_energy_eV": 0.14, "mean_phonon_energy_meV": 29, "huang_rhys_factor": null, "classical_barrier_to_nonradiative_capture_eV": null, "emission_peak_if_radiative_eV": 0.45, "emission_width_at_300_K_eV": 0.21}}, "structure": {"cell": {"a": 5.545}, "sites": [["Ge", "4a", 0, 0, 0], ["Si", "4c", 0.25, 0.25, 0.25]], "relaxed_in": "r²SCAN", "starting_structure": "a calculated one from the Materials Project"}, "ground_state": {"method": "r²SCAN", "program": "our DFT code", "energy_above_hull_meV_per_atom": 13, "magnetic_order": "none"}, "notes_on_the_results": {"notes": ["Charges from +1 to −3 were calculated, in a supercell of 54 atoms whose images lie 11.8 Å apart. There, at one mean-value k-point, away from Γ, VASP relaxed 14 defect structures with PBEsol, and then, with r²SCAN, the best at each charge that the defect held. A relaxation stops, often at its first step in the second functional, once it is predicted to gain under 4 meV more in the first or 8 meV in the second, and that gain is counted. One that runs out of steps may have up to 50 meV left. The size correction (after Kumagai and Oba) uses a static permittivity of 13.0.", "VASP then relaxed the perfect cell and six of the defect's structures in DD-RSH-CAM, on the same lattice. The perfect cell's atoms hardly moved. The valence-band top is the perfect cell's highest level, moved by DD-RSH-CAM's own step from its k-point to the true top, and the gap of 1.0 eV is DD-RSH-CAM's by our DFT code. The step from the perfect cell's highest filled level to the valence-band top is 0.23 eV, by two DD-RSH-CAM runs in our DFT code on r²SCAN's structures: the perfect supercell at its one k-point, and the crystal's own cell on a k-mesh. Having only one k-point shifts that level, usually downwards through the exact exchange, and counting the step from it cancels that error. DD-RSH-CAM's share of exact exchange falls from 100% at short range to 8% at long range, which is the inverse of the crystal's electronic permittivity, and is half way between at 0.4 Å.", "With r²SCAN, VASP also relaxed the states that are stable or nearly so in a larger supercell, of 128 atoms whose images lie 15.7 Å apart, and corrected them likewise. That changed their energies by +0.22 eV at 0, +0.22 eV at −1, +0.09 eV at −2 and −0.06 eV at −3. DD-RSH-CAM wasn't run in that cell, and its energies at those charges are given the same changes. A still larger cell might move a level by up to as much again, either way.", "The charge +1 wasn't run in the larger supercell, and so has no change. With the nearest other charge's change instead, some of the results would differ. That leaves the list of stable charges and the level (+1/0) unsettled.", "As the Fermi level rises through the gap, the defect's charge seems to go from +1 to 0, then −1, then −2. (+1/0) isn't settled, and came out 0.32 eV above the valence-band top and 0.69 eV below the conduction-band bottom. (0/−1) lies 0.41 eV above the valence-band top and 0.59 eV below the conduction-band bottom. (−1/−2) lies 0.82 eV above the valence-band top and 0.19 eV below the conduction-band bottom.", "Counting from the valence-band top, the study from r²SCAN's energies, in HSE06's gap of 1.1 eV, has (0/−1) at 0.38 eV; (−1/−2) at 0.87 eV. That puts (0/−1) 0.71 eV and (−1/−2) 0.23 eV below HSE06's conduction-band bottom. That study's energy at a charge of 0 isn't plain r²SCAN's, whose self-interaction tends to spread a carrier. The trapped hole's energy is taken from its orbital, as calculated in the same structure without that carrier.", "At a charge of −2, with one unpaired electron and 62% of the atoms' spin on two Ge and one Cu, it has 4 Ge at 2.29 to 2.34 Å, where Si had 4 Ge at 2.40 Å. At a charge of −1, it has 4 Ge at 2.30 to 2.38 Å, where Si had 4 Ge at 2.40 Å. At a charge of 0, with one unpaired electron and 58% of the atoms' spin on three Ge and one Cu, it has 4 Ge at 2.33 to 2.46 Å, where Si had 4 Ge at 2.40 Å. At a charge of +1, it has 4 Ge at 2.36 to 2.54 Å, where Si had 4 Ge at 2.40 Å.", "The defect's own relaxation in DD-RSH-CAM gained 0.11 eV at +1, 0.08 eV at 0, 0.03 eV at −1, 0.02 eV at −2 and 0.02 eV at −3. With self-interaction taken out, the study in r²SCAN traps a hole 0.38 eV from the valence-band top, at a charge of 0. Methods can differ by half an eV or more on such a carrier, even on one structure.", "At a charge of 0 the defect can capture an electron from the conduction-band bottom, which frees 0.59 eV. The atoms then move, by 2.1 amu^½ Å in mass-weighted distance, and give 0.14 eV to phonons, so the emission peaks at 0.45 eV. By the forces that set off that motion, the phonons' mean energy is 29 meV. That makes the band 0.15 eV wide at half its height in the cold, and 0.21 eV at 300 K. The classical barrier to capture and the Huang–Rhys factor are too sensitive to the small forces that were left on the initial structure to be given. Any error in DD-RSH-CAM's gap passes into these energies. Stiff modes rule the phonons' mean energy, so a Huang–Rhys factor made from it would be a lower bound. This isn't the light of a transition within Cu's own d or f shells, which wasn't calculated. This hybrid's light wasn't checked against measurement.", "Where Cu has a partly filled d or f shell, its levels are less sure, since its starting structures and spins come from semilocal functionals, and a hybrid too can misplace such a shell. That near the conduction-band bottom, and at so high a charge, (−1/−2) may not lie in the gap at all, given the error of the correction for the cell's size.", "No starting structure put a second hole into the first one's distortion, so a state with two may lie lower than any here, which would deepen its level or add one.", "Another form of this crystal is 5 meV per atom lower, so this one may be unstable to a distortion that this supercell can't hold.", "This defect has no settled list of stable charges in HSE06 or DD-RSH-CAM, so the functionals aren't compared on those, or on whether it has donor or acceptor levels. Of the levels that can be compared, (0/−1) differs most: r²SCAN, HSE06 and DD-RSH-CAM put it 35%, 32% and 41% of the way up their gaps, and differ by 9% of the gap. Levels that aren't settled in HSE06 or DD-RSH-CAM are left out of this comparison, and the functionals may differ more on those. These results aren't independent: each hybrid starts from r²SCAN's structures and spins and tries no other charge, and r²SCAN takes HSE06's band edges.", "The remaining notes are on the crystal's structure and ground state.", "At its size, the gap in r²SCAN is typically 20 to 40% too narrow, by our tests, and can be under half the real one."]}, "run_times": {"this_property": ["Our DFT code, r²SCAN DFPT permittivity and Born charges with their ground state (2 atoms, 7×7×7 k-mesh, 10×10×10 k-mesh for the density and further k-points of its own for the field's response): 20 s on 4 vCPUs (Intel Xeon Platinum 8488C).", "Our DFT code, RPA@r²SCAN dielectric matrix at one q-point with its ground state (2 atoms, 2×2×2 k-mesh, 383 empty bands, 150 eV screening cutoff): 2 s on 4 vCPUs (AMD EPYC).", "Our DFT code, DD-RSH-CAM single point (2 atoms, 7×7×7 k-mesh): 4 s on 16 vCPUs (AMD EPYC).", "Our DFT code, DD-RSH-CAM's screened stand-in single point with band energies (2 atoms, 7×7×7 k-mesh, bands at 3 k-points): 7 s on 16 vCPUs (AMD EPYC).", "Our DFT code, r²SCAN single point (2 atoms, 6×6×6 k-mesh): 2 s on 4 vCPUs (AMD EPYC 9R05).", "Our DFT code, HSE06 single point with band energies (2 atoms, 7×7×7 k-mesh, bands at 3 k-points): 6 s on 16 vCPUs (AMD EPYC).", "Our DFT code, r²SCAN single point with band energies (2 atoms, 432 k-points, bands at 4 k-points): 3 s on 4 vCPUs (Intel Xeon 6975P-C).", "Our DFT code, r²SCAN DFPT Γ-point phonons, permittivity and Born charges with their ground state (2 atoms, 7×7×7 k-mesh, 10×10×10 k-mesh for the density and further k-points of its own for the field's response): 12 s on 4 vCPUs (Intel Xeon 6975P-C).", "pydefect, finite-size charge corrections, 32 runs: 2 to 4 s each on 4 vCPUs, summing to 81 s.", "Our DFT code, DD-RSH-CAM single point of the perfect supercell for the step to the valence-band top (54 atoms, 1 k-point): 11 s on 16 vCPUs (Intel Xeon).", "Our DFT code, DD-RSH-CAM single point with band edges for the step to the valence-band top (2 atoms, 576 k-points): 10 s on 16 vCPUs (Intel Xeon).", "Its runs, timed or not, include those on the perfect crystal, and the semilocal search for the defect's structures."]}}